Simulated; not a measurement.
{"formula": "Ca2PdZn3", "space_group": "R-3m", "property": "orbital make-up of the electronic states", "method": {"name": "r²SCAN, with Löwdin's projections of the states", "program": "our DFT code", "known_error": "In our tests on 61 crystals, our DFT code and VASP agreed within 0.05 eV on a centre and 1 point on a share nine times in ten, but another choice of orbitals often changes a share by 10 to 60% of itself, and typically moves a centre by 0.1 eV, or by 0.3 for an early metal's d and 0.7 for a metal's p."}, "notes": ["Our DFT code projects the states on free atoms' orbitals, made orthogonal by Löwdin's method, and our own script averages over energy, so counts and shares are approximate.", "A shell's centre is the mean energy of the middle 80% of its filled states, over all its element's atoms, and its marks are the means around their 10% and 90% points. Its count includes its share of the bonds, so a formally empty shell has one too.", "In our tests against measurement (in arXiv:1505.05245 and arXiv:2007.11150), r²SCAN put the d states of Zn and Cd 1.6 to 3.2 eV too high.", "Energies are from the Fermi level, and states are counted down to −12 eV, or −17 for Zn 3d. A shell may have gaps between its marks, so its centre is a mean and needn't be a level. Weight in a distant band can pull a mark far out, and the centre too.", "Densities of states are of both spins, and are converged to about 5%, except beside narrow peaks and in dips. Those at the Fermi level are averaged over about 0.1 eV, so beside a steep edge they take in its tail.", "The empty d shell of Ca is projected on for the shares, and not for the counts.", "The d shell of Ca is wide enough to take in part of the neighbours' states, so its weight at the Fermi level can be too high."], "caution": "Some of these results are doubtful; see the notes after them.", "structure": {"cell": {"a": 5.407, "c": 13.603}, "sites": [["Ca", "6c", 0, 0, 0.3741], ["Pd", "3a", 0, 0, 0], ["Zn", "9d", 0.5, 0, 0.5]], "relaxed_in": "r²SCAN", "starting_structure": "a calculated one from the Alexandria database"}, "values": {"filled_shells": {"Pd 4d": {"electrons_per_atom": 9.6, "centre_eV": -3.11, "lower_mark_eV": -4.0, "upper_mark_eV": -2.2}, "Zn 3d": {"electrons_per_atom": 10.0, "centre_eV": -7.31, "lower_mark_eV": -7.7, "upper_mark_eV": -7.0}}, "states_at_the_fermi_level_per_eV_per_atom": 0.55, "mean_states_per_eV_per_atom_in_ranges_from_the_fermi_level": {"−1.5 to 0 eV": 0.42, "−0.3 to 0 eV": 0.53, "0 to 0.3 eV": 0.49, "0 to 1.5 eV": 0.45}, "shares_at_the_fermi_level_percent": {"Ca 3d": 42, "Pd 4d": 5, "Zn 3d": 1, "the rest": 52}, "states_at_the_fermi_level_per_eV_per_atom_of_its_element": {"Ca 3d": 0.69, "Pd 4d": 0.18, "Zn 3d": 0.01}}, "ground_state": {"method": "r²SCAN", "program": "our DFT code", "energy_above_hull_meV_per_atom": 36, "magnetic_order": "none"}, "notes_on_the_results": {"notes": ["Within 1.5 eV of the Fermi level the density of states, per eV and atom and averaged over about 0.1 eV, is highest (0.59) at −0.05 eV. Within 1.5 eV of the Fermi level it is lowest (0.27) at −1.00 eV.", "The rest of the states lies in shells that aren't named, such as most elements' outer s, or in no orbital, as between the atoms. At the Fermi level it is so large that the named shells are a poor description. Most metals' empty p shells aren't projected on, so their neighbours' counts and shares take in part of that weight.", "The remaining notes are on the crystal's structure and ground state.", "The crystal's relaxation began in space group C2/m with 6 atoms in the primitive cell, and ended within 0.03 Å of the higher symmetry of space group R-3m."]}, "run_times": {"this_property": ["Our DFT code, r²SCAN single point with density of states, 2 runs (6 atoms, 8×8×8 k-mesh, 15×15×15 k-mesh for the density of states): 12 to 18 s each on 16 vCPUs.", "Of these, the runs added for the analysis of the shells (methods run: r²SCAN) used 4.8 vCPU-minutes.", "Of these, the runs added for the analysis of the Fermi level (methods run: r²SCAN) used 3.2 vCPU-minutes.", "A calculation may also rest on runs that weren't added for it."]}}